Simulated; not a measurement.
{"formula": "ZnHf(SO4)3", "space_group": "R3c", "property": "large polarons", "method": {"name": "r²SCAN, by Fröhlich's model and Feynman's solution of it, from the band masses, the Born charges and the vibrations at Γ", "program": "dft", "known_error": "In our tests on six simple semiconductors and halides, the electrons' coupling lay within 20% of the value that follows from measurements in five (listed by Devreese, arXiv:cond-mat/0004497) and was half of it in CuCl (whose measured phonon we took from memory), and holes, edges of d or f bands and compounds of Pb, Bi or Po weren't tested."}, "notes": ["Spin–orbit coupling is left out. Where an edge is made of the levels of Hf, other than s levels, it can change that carrier's mass severalfold, and the other values change with the mass.", "Masses are in electron masses, at the polar phonons' energy from each band edge, and α is the Fröhlich coupling. The model leaves out short-range forces, which can trap a carrier whatever its α.", "Here k is in the reciprocal vectors of the cell that is given.", "The remaining notes are on the crystal's structure and ground state.", "The gap in r²SCAN is typically 20 to 30% too narrow, by our tests."], "caution": "Some of these results are doubtful; see the notes after them.", "values": {"electron_frohlich_coupling": null, "electron_polaron_binding_meV": null, "electron_polaron_mass_m_e": null, "hole_frohlich_coupling": null, "hole_polaron_binding_meV": null, "hole_polaron_mass_m_e": null, "mean_longitudinal_polar_phonon_meV": null}, "structure": {"cell": {"a": 8.683, "c": 22.781}, "sites": [["Zn", "6a", 0, 0, 0.0016], ["Hf", "6a", 0, 0, 0.2086], ["S", "18b", 0.0095, 0.2933, 0.1023], ["O", "18b", 0.0334, 0.2084, 0.7596], ["O", "18b", 0.0443, 0.2155, 0.0513], ["O", "18b", 0.1573, 0.4615, 0.8216], ["O", "18b", 0.1545, 0.47, 0.1139]], "relaxed_in": "r²SCAN", "starting_structure": "a calculated one from the Materials Project"}, "ground_state": {"method": "r²SCAN", "program": "dft", "energy_above_hull_meV_per_atom": 0, "magnetic_order": "none"}, "notes_on_the_results": {"notes": ["A vibration at Γ is imaginary, at 57i cm⁻¹, so the crystal would distort. That vibration's kinetic energy is 97% O.", "ε∞ is 2.58. What follows is for the undistorted crystal, and leaves out any vibration that stays imaginary with the long wave's own field. By the others, 1/ε∞ − 1/ε₀, as a mean over directions, is 0.251. The longitudinal polar modes that screen most lie between 24 and 164 meV. One mean stands for them only roughly. Of all this, only ε∞ counts as a value.", "Electrons, at the zone-boundary point k = (0, 0.5, 1): the conductivity mass is 2.5, and α uses ⟨√m⟩² = 3.1. Summed over the polar modes, α is 6.82, and with a mean phonon of 64 meV the length √(ħ/2mω) is 4.4 Å. The polaron is bound by 505 meV, and its mass is 69. With the band's anisotropy, the coupling is taken to add to the polaron's mass as α = 7.83 would in a round band. By direction and band, the masses run from about 1.8 to 13 or more, so one mass stands for them only roughly. The polaron's binding and mass are unsure, since so strongly coupled a carrier may well trap itself and hop, which a large polaron's model doesn't describe. None of these numbers for the electrons counts as a value, since the crystal would distort, and since in r²SCAN another valley at Γ, or a flat stretch of the band, lies within 0.05 eV of their edge, and the model leaves that out.", "Holes, at Γ: the conductivity mass is 6.6, and α uses ⟨√m⟩² = 6.5, over 2 bands. Summed over the polar modes, α is 9.96, and with a mean phonon of 64 meV the length √(ħ/2mω) is 3.0 Å. The polaron is bound by 863 meV, and its mass is 1100. The bands' mixing, which is left out, would make the polaron heavier. By direction and band, the masses run from about 2.5 to 19 or more, so one mass stands for them only roughly. The polaron's binding and mass are unsure, since so strongly coupled a carrier may well trap itself and hop, which a large polaron's model doesn't describe. None of these numbers for the holes counts as a value, since the crystal would distort."]}, "run_times": {"this_property": ["r²SCAN DFPT Γ-point phonons, permittivity and Born charges with their ground state (34 atoms, 25 k-points, further k-points of its own for the field's response): 93 s on 16 vCPUs (AMD EPYC).", "r²SCAN single point with band energies, 2 runs (34 atoms, 25 k-points): 48 s (bands at 56 k-points) and 51 s (bands at 98 k-points) on 16 vCPUs (Intel Xeon).", "r²SCAN single point with band energies, 2 runs (34 atoms, 25 k-points, bands at 3 k-points): 41 to 47 s each on 4 vCPUs (Intel Xeon).", "Together these used 57 vCPU-minutes."]}}